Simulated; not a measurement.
{"formula": "Na4YPu3S8", "space_group": "R-3m", "property": "effective masses", "method": {"name": "r²SCAN without spin–orbit coupling or phonons, as the bare bands' conductivity masses, averaged over each edge's carriers at 300 K", "program": "The DFT code and BoltzTraP2 26.3.1"}, "notes": ["A carrier's mass is the harmonic mean over directions.", "The distance to the next band is the least at one k-point, among the states within 0.1 eV of the edge.", "A density-of-states mass is that of one band with both spins which would hold as many carriers.", "Spin–orbit coupling splits a degenerate valence top, and can make the holes' density-of-states mass lighter.", "The moments are held in their order, which a real crystal may have lost at 300 K. Another order, even of nearly the same energy, can halve or double a heavy mass.", "Values are capped at 50 mₑ. A heavier mass is only rough, and the interpolation's noise can make it far too light.", "The calculated cell is nearly 4 copies of a smaller one. That folds the bands, so the next band can be the same one, brought from another wavevector.", "In reality an actinide's 5f bands are much changed by spin–orbit coupling and by correlation, which are left out, so the figures for any edge that is made of them are only a rough guide.", "The remaining notes are on the crystal's structure and ground state.", "A partly filled 5f shell has several states in r²SCAN, and a calculation can end in one that is up to 0.1 eV per atom above the lowest, with another gap and another ranking of the magnetic orders.", "r²SCAN puts the filled 5f levels of plutonium too high and the empty ones too low, so the real gap may be much wider than r²SCAN's.", "With spin–orbit coupling a gap in r²SCAN is usually too narrow, so it needn't be nearer the real one than the gap without.", "r²SCAN can choose the wrong magnetic order, or give one to a crystal that really has none."], "caution": "Some of these results are doubtful; see the notes after them.", "structure": {"cell": {"a": 8.119, "c": 19.796}, "sites": [["Na", "3a", 0, 0, 0], ["Na", "9e", 0.5, 0, 0], ["Y", "3b", 0, 0, 0.5], ["Pu", "9d", 0.5, 0, 0.5], ["S", "6c", 0, 0, 0.2441], ["S", "18h", 0.1644, 0.8356, 0.5765]], "relaxed_in": "r²SCAN", "starting_structure": "a calculated one from the Alexandria database"}, "values": {"electron_mass_mₑ": 8.4, "electron_masses_by_direction_mₑ": {"in the ab plane": 5.9, "along c": "over 50"}, "electron_density_of_states_mass_mₑ": 17, "effective_density_of_conduction_states_at_300_K_per_cm3": 1.7e+21, "distance_to_the_next_conduction_band_of_its_spin_eV": 0.0, "distance_to_the_conduction_bottom_of_the_other_spin_eV": 0.83, "hole_mass_mₑ": 49, "hole_masses_by_direction_mₑ": {"in the ab plane": 34, "along c": "over 50"}, "hole_density_of_states_mass_mₑ": 17, "effective_density_of_valence_states_at_300_K_per_cm3": 1.7e+21, "distance_to_the_next_valence_band_of_its_spin_eV": 0.0, "distance_to_the_valence_top_of_the_other_spin_eV": 1.79}, "ground_state": {"method": "r²SCAN", "program": "dft", "energy_above_hull_meV_per_atom": 0, "magnetic_order": "ferromagnetic", "kind_of_order_is_decided_in_this_method": false}, "notes_on_the_results": {"notes": ["Electrons: 5.88 mₑ in the ab plane and 58 along c, with a harmonic mean of 8.40. Their density-of-states mass, that of one band with both spins which would hold as many carriers as all their valleys do, is 16.8 mₑ. At the edge's own wavevector, the next band of its spin lies 0.03 eV higher. Among the states within 0.1 eV of the edge, that vertical distance falls to zero. The other spin's edge lies about 0.83 eV higher.", "Holes: 34.0 mₑ in the ab plane and 540 along c, with a harmonic mean of 49.4. Their density-of-states mass, that of one band with both spins which would hold as many carriers as all their valleys do, is 16.7 mₑ. Two bands of one spin meet at the edge, to within 5 meV. The other spin's edge lies about 1.79 eV lower.", "The gap of these bands, 0.77 eV, is well under HSE06's, 2.33, so their edges may be other states than the real ones, or have other shapes.", "The remaining notes are on the crystal's structure and ground state.", "The ground state's moments on plutonium are the spins alone, without the orbital moments that spin–orbit coupling brings. The real moments on plutonium, and their order, may be quite different, or they may vanish.", "The magnetic order is undecided, since the lowest states are too close to rank with confidence."], "on_the_method": {"known_error": "We have no test on magnets or on bands as narrow as its electrons' and holes', whose masses depend strongly on the functional, and whose real carriers often hop as small polarons."}}, "run_times": {"this_property": ["r²SCAN single point with band energies, 7 runs (16 atoms, 128 k-points, spin-polarised): from 24 s (bands at 14 k-points) to 3.3 min (bands at 320 k-points) on 16 vCPUs, summing to 8.4 min.", "BoltzTraP2, band interpolation and Boltzmann transport (16 atoms, 16 bands, 396 irreducible k-points): 12 s on 4 vCPUs (Intel Xeon).", "Together these used 2.3 vCPU-hours."]}}